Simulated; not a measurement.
{"formula": "Hf2Zr2C3", "space_group": "C2/m", "property": "surface energy and work function", "of": {"face": "(1 0 0)", "terminations": ["HfZr, with 2 C at 1.30 Å beneath it as cut", "C, with HfZr at 1.39 Å beneath it as cut"]}, "method": {"name": "r²SCAN on a slab", "program": "dft", "known_error": "In our r²SCAN tests, work functions were 0.2 eV too low on average and up to 0.7 (37 faces of 16 crystals), and five elements' mean surface energies within 21% of measurement; compounds' are untested."}, "notes": ["The surface stress is rough: in our test on one face of a metal, it went from 0.8 to 1.9 N/m with the mesh and the thickness.", "The slab's two sides differ, so its energy and stress are their means, and any pair of numbers is in the order of the terminations.", "The slab is bare and stoichiometric. A learned potential (PET-OMat) chose its cut and starting positions, from which r²SCAN relaxed it, with its middle held. A reconstruction may have been missed, and no other thickness was tried.", "The values leave out spin–orbit coupling."], "values": {"mean_surface_energy_J_per_m2": 3.04, "work_function_eV": [4.61, 5.45], "mean_tensile_surface_stress_averaged_over_directions_N_per_m": -0.3, "outer_atoms_move_out_from_slab_middle_A": [{"Hf": -0.12, "Zr": -0.04}, {"C": -0.33}]}, "structure": {"cell": {"a": 10.911, "b": 3.314, "c": 5.735, "beta": 99.52}, "sites": [["Hf", "4i", 0.3741, 0, 0.1098], ["Zr", "4i", 0.1329, 0, 0.3683], ["C", "2a", 0, 0, 0], ["C", "4i", 0.2508, 0, 0.7507]], "relaxed_in": "r²SCAN", "starting_structure": "a calculated one from the Alexandria database", "slab": {"atoms": 21, "thickness_A": 16.1, "surface_cell": {"a": 3.31, "b": 5.73, "gamma": 90.0}}}, "ground_state": {"method": "r²SCAN", "program": "dft", "energy_above_hull_meV_per_atom": 20, "magnetic_order": "none"}, "notes_on_the_results": {"notes": ["The cut breaks 21.0 Hf–Zr (3.40 Å), 10.5 Hf–C (2.31 Å), 5.3 Hf–Hf (3.21 Å), 5.3 Zr–C (2.36 Å) and 5.3 Zr–Zr (3.48 Å) bonds per nm², for the two new faces together.", "Another cut of this face gives 2.68 J/m²."]}, "run_times": {"this_property": ["The learned potential PET-OMat, first guess at the structure, which DFT may not use (7 atoms): 9 s on 4 vCPUs (AMD EPYC).", "The learned potential PET-OMat, screening and relaxations of candidate slabs, 3 runs (at most 112 atoms): from 40 s (1 face) to 2.9 min (15 faces) on 16 vCPUs (AMD EPYC), summing to 4.3 min.", "r²SCAN relaxation in a fixed cell, 4 runs (cell with vacuum, 5 steps): from 34 s (21 atoms, 121 k-points) to 89 s (42 atoms, 42 k-points) on 16 vCPUs (AMD EPYC), summing to 3.5 min.", "r²SCAN single point, 8 runs: from 21 s (7 atoms, 2,176 k-points) to 85 s (42 atoms, 90 k-points, cell with vacuum) on 16 vCPUs (AMD EPYC), summing to 6.1 min.", "Together these used 3.7 vCPU-hours.", "These runs were for 4 cuts of its faces together."]}}